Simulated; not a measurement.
{"formula": "Li3Ca2MoO6", "space_group": "C2/m", "property": "refractive index and optical absorption", "method": {"name": "r²SCAN+U by independent particles, moved to HSE06's gap, without excitons, local fields, phonons or spin–orbit coupling", "program": "dft", "known_error": "We have no test on magnets, and in our tests on 54 other crystals with direct gaps over 1.2 eV, it missed the refractive index measured below the gap by 3% on average."}, "notes": ["In a magnet one shift for all transitions is crude, and those within an ion's own shell, which colour many such crystals, are missing.", "The onsets share the error of HSE06's gap. In our one test on a magnet of a 4d or 5d metal HSE06's gap was about 2 eV wider than the measured one, and in 44 magnetic insulators of 3d metals it missed by 0.7 eV on average.", "The remaining notes are on the crystal's structure and ground state.", "The gap in r²SCAN+U may be too narrow, but a U on Mo or W can also open a gap in a crystal that is really a metal.", "r²SCAN+U can choose the wrong magnetic order, or give one to a crystal that really has none.", "A U can give moments to a compound with one d electron that really has none, as it does the metal SrVO₃, and VO₂, whose ions really pair."], "caution": "Some of these results are doubtful; see the notes after them.", "values": {"refractive_index_at_long_wavelengths": 2.0, "electronic_permittivity": 4.02, "refractive_index_at_589_nm": 2.05, "refractive_index_at_589_nm_by_polarisation": {"at 27° from c": 2.02, "at 50° from b": 2.05, "at 46° from b": 2.09}, "birefringence_at_long_wavelengths": 0.094, "birefringence_at_589_nm": 0.07, "abbe_number": null, "onset_of_direct_absorption_at_1_per_μm_eV": 2.06, "onset_above_band_gap_eV": 0.22, "onset_of_direct_absorption_at_10_per_μm_eV": 4.01, "direct_absorption_at_589_nm_per_μm": 1.3, "efficiency_of_an_ideal_solar_cell_0.5_μm_thick_by_direct_absorption_percent": 5.7}, "structure": {"cell": {"a": 5.528, "b": 9.924, "c": 5.211, "beta": 108.72}, "sites": [["Li", "2a", 0, 0, 0], ["Li", "4g", 0, 0.3738, 0], ["Ca", "4h", 0, 0.1692, 0.5], ["Mo", "2d", 0, 0.5, 0.5], ["O", "4i", 0.2689, 0, 0.7342], ["O", "8j", 0.2134, 0.36, 0.7358]], "relaxed_in": "r²SCAN+U (U = 2.7 eV on Mo)", "starting_structure": "a calculated one from the Alexandria database"}, "ground_state": {"method": "r²SCAN+U", "program": "dft", "energy_above_hull_meV_per_atom": 61, "magnetic_order": "antiferromagnetic"}, "notes_on_the_results": {"notes": ["Every transition is moved up by 0.39 eV, which makes the least direct gap 1.85 eV, as in HSE06. That is also its band gap, to within 0.02 eV.", "The transition across r²SCAN+U's least direct gap is forbidden or nearly so: its Kane energy 2|p|²/m is under 0.01 eV. No transition at that point up to 3.0 eV higher has a mean Kane energy of 1 eV.", "Some polarisation reaches 1 per μm at 1.99 eV, and each has done so by 3.36 eV. But they don't all reach it at once until 3.92 eV.", "Up to 9 eV, the mean ε₂, smoothed by 0.1 eV, has peaks of 0.23 at 3.4 eV, 4.0 at 4.9 eV and 5.5 at 7.9 eV.", "Light of 589 nm lies above the direct gap, so the index there is the real part of a complex one, which we haven't tested and which can change fast with the wavelength. The mean index rises by 0.0397 from 656 to 486 nm, for an Abbe number of 26.4, which doesn't count, since the crystal absorbs at or near those wavelengths.", "Sunlight (AM1.5G) offers 18.6 mA/cm² above the band gap of 1.84 eV, of which a film 500 nm thick on a mirror, with no reflection at its front, absorbs 4.1. With only the radiative loss of a perfect absorber with that gap, a film's efficiency would be 5.7%.", "HSE06 can hold up moments and open a false gap in a compound of a 4d or 5d metal that is really a metal, as many ruthenates and molybdates are."]}, "run_times": {"this_property": ["HSE06 single point with band energies, 2 runs (24 atoms, 32 k-points, bands at 5 k-points, spin-polarised): 81 s to 1.9 min each on 16 vCPUs (Intel Xeon).", "PBEsol+U single point, 2 runs (24 atoms, 12 k-points, spin-polarised): 6 to 9 s each on 4 vCPUs (Intel Xeon).", "PBEsol+U search for the lowest filling of the orbitals (24 atoms, 12 k-points, spin-polarised, light settings): 52 s on 4 vCPUs (Intel Xeon).", "r²SCAN+U single point with independent-particle optics (24 atoms, 144 k-points, 172 bands, k·p interpolation between the k-points, spin-polarised): 1.9 min on 16 vCPUs (Intel Xeon).", "r²SCAN+U single point with independent-particle optics (24 atoms, 144 k-points, 1 k-point for the optics, 60 empty bands, spin-polarised): 2.2 min on 16 vCPUs (Intel Xeon).", "Together these used 2.0 vCPU-hours."]}}